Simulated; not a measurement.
{"formula": "YP5O14", "space_group": "C2/c", "property": "vacancy", "of": {"defect": "Y vacancy", "charge": 0}, "method": {"name": "r²SCAN supercell, relaxed in a fixed cell", "program": "dft", "known_error": "In 25 pure metals the vacancy's energy was 0.3 eV from the measured one on average and up to 1.1 eV off, and five vacancies other than O's in compounds with a gap were 0.2 to 1.1 eV too low; no alloy or metallic compound was checked, and of magnetic compounds only two oxides, whose O vacancies were 0.3 and 0.9 eV too high."}, "notes": ["Only the neutral defect was calculated, though in a crystal with a gap a charged one may cost less.", "An element's sites are numbered in the order in which the structure lists them.", "The remaining notes are on the crystal's structure and ground state.", "The gap in r²SCAN is typically 20 to 30% too narrow, by our tests."], "structure": {"cell": {"a": 12.919, "b": 12.791, "c": 12.467, "beta": 91.43}, "sites": [["Y", "4e", 0, 0.0201, 0.25], ["Y", "4e", 0, 0.4684, 0.25], ["P", "8f", 0.0239, 0.3486, 0.5336], ["P", "8f", 0.146, 0.034, 0.9996], ["P", "8f", 0.1488, 0.1683, 0.6029], ["P", "8f", 0.1779, 0.2483, 0.2605], ["P", "8f", 0.1823, 0.3632, 0.8906], ["O", "8f", 0.0239, 0.3983, 0.4273], ["O", "8f", 0.0602, 0.4028, 0.6327], ["O", "8f", 0.0769, 0.0655, 0.087], ["O", "8f", 0.0855, 0.2393, 0.5223], ["O", "8f", 0.0899, 0.1287, 0.693], ["O", "8f", 0.0918, 0.3019, 0.9437], ["O", "8f", 0.113, 0.038, 0.8863], ["O", "8f", 0.1161, 0.1549, 0.2844], ["O", "8f", 0.1291, 0.3491, 0.2322], ["O", "8f", 0.1527, 0.4516, 0.8219], ["O", "8f", 0.1935, 0.0822, 0.5273], ["O", "8f", 0.2419, 0.2731, 0.8348], ["O", "8f", 0.2441, 0.2375, 0.636], ["O", "8f", 0.2496, 0.3966, 0.9916]], "relaxed_in": "r²SCAN", "starting_structure": "a calculated one from the Materials Project"}, "values": {"formation_energy_with_its_atom_put_in_its_element_eV": null, "element_as": null, "change_of_net_moment_muB": null}, "ground_state": {"method": "r²SCAN", "program": "dft", "energy_above_hull_meV_per_atom": 0, "magnetic_order": "none"}, "notes_on_the_results": {"notes": ["Its energy isn't settled. Of the 35 atoms over 5.1 Å away, it moves 4 by more than the 0.5 Å that is allowed. The largest such move is O's 0.75 Å, so the supercell may be too small for it, or the crystal unstable. In a supercell of 80 atoms that repeats every 9.1 Å, the calculation gave 18.72 eV for the vacancy on Y1, against hcp Y (space group P6_3/mmc, ferromagnetic in r²SCAN, unlike the real metal; the moments lower that metal by about 40 meV per Y atom). The cell's net moment changed by 1.00 μB. A lone vacancy's energy in this crystal may be very different, so nothing here counts as a value. A learned potential (PET-OMat) gave DFT its first guess. 16 further starting structures for DFT had a new bond between two of the vacancy's anions, or one anion moved into the empty site. One of the second kind gave the lowest form."]}, "run_times": {"this_property": ["The learned potential PET-OMat, relaxations of a supercell with a vacancy (79 atoms, 2 defect positions): 3.6 min on 16 vCPUs (AMD EPYC).", "r²SCAN relaxation in a fixed cell, 43 runs (9 k-points): from 36 s (79 atoms, 11 steps) to 4.5 min (79 atoms, spin-polarised, 15 steps) on 16 vCPUs (Intel Xeon), summing to 93 min.", "r²SCAN single point, 58 runs: from 10 s (80 atoms, 9 k-points) to 2.1 min (79 atoms, 9 k-points, spin-polarised) on 16 vCPUs, summing to 48 min.", "Together these used 39 vCPU-hours.", "Its runs, timed or not, include those on the perfect crystal, but not any shared ones behind its element's energy."]}}